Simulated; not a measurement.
{"formula": "Sr6Pd2In", "space_group": "Immm", "property": "relaxed structure and formation energy", "method": {"name": "r²SCAN", "program": "dft", "known_error": "On alloys and other crystals with few anions or none in our tests, it missed measured formation enthalpies by 0.05 eV per atom and volumes by 1.5% on average. Its competing phases and elements may have used any of our builds. Put on one zero, their energies agreed within 0.13 meV per atom in nine of ten, but about one magnetic run in fifty ended in another state."}, "notes": ["A learned potential took the relaxation's first steps, and DFT finished it. No distortion of lower symmetry was looked for, except any that an order of spins or orbitals brings, so the crystal may be unstable against one.", "The hull is built from a list of measured and predicted phases of these elements, in the same method. Most of those were relaxed by a learned potential and then loosely by DFT, which in a few left the potential's cell as it was.", "In our tests the cohesive energies of 22 transition metals missed by 0.4 eV per atom on average, and a compound carries its elements' errors in proportion.", "The states at the Fermi level are averaged over about 0.1 eV.", "A label such as Sr1 counts that element's sites, in the structure's order.", "The formation energy is relative to fcc Sr (ferromagnetic in r²SCAN, unlike the real metal; the moments lower that metal by about 8 meV per Sr atom), fcc Pd (ferromagnetic in r²SCAN, unlike the real metal; the moments lower that metal by about 10 meV per Pd atom) and tetragonal In.", "Our list of phases has no other structure of this formula, so none was compared.", "r²SCAN can give a metal moments that are too large, or that the real one lacks, and can choose the wrong order."], "values": {"formation_energy_eV_per_atom": -0.431, "energy_above_hull_meV_per_atom": 39, "cohesive_energy_eV_per_atom": 2.81, "band_gap_eV": 0.0, "states_at_fermi_level_per_eV_per_atom": 0.67, "unenhanced_sommerfeld_coefficient_mJ_per_K2_per_mol_of_atoms": 1.58, "density_g_per_cm3": 4.42, "volume_Å3_per_atom": 35.59, "magnetic_order": "ferromagnetic", "kind_of_order_is_decided_in_this_method": true, "net_moment_μB_per_formula_unit": 0.9, "dimensions_of_bonding": 3, "is_polar": false, "nearest_neighbours_Å": {"Pd–Pd": 2.86, "Sr–Pd": 3.09, "Pd–In": 3.32, "Sr–In": 3.47}, "neighbours": {"Sr1": "2 Pd at 3.09 and 3.67 Å, 2 In at 3.47 and 3.63 Å and 9 Sr at 3.91 to 4.10 Å", "Sr2": "3 Pd (1 at 3.13 and 2 at 3.33 Å), 8 Sr at 3.72 to 4.10 Å and 1 In at 3.78 Å", "Sr3": "3 Pd (2 at 3.20 and 1 at 3.31 Å), 2 In at 3.53 and 4.08 Å and 7 Sr (1 at 3.77, 2 at 3.97 and 4 at 4.10 Å)", "Pd1": "8 Sr (2 at 3.09, 2 at 3.31 and 4 at 3.33 Å) and 1 In at 3.32 Å", "Pd2": "1 Pd at 2.86 Å and 8 Sr (2 at 3.13, 4 at 3.20 and 2 at 3.67 Å)", "In1": "12 Sr (4 at 3.63, 4 at 3.78 and 4 at 4.08 Å) [icosahedron]", "In2": "2 Pd at 3.32 Å and 8 Sr (4 at 3.47 and 4 at 3.53 Å)"}, "lowest_mixture_of_other_formulas": [{"formula": "Sr5Pd2In", "space_group": "I4/mcm", "share_of_atoms": 0.796, "formation_energy_eV_per_atom": -0.525, "structure_is_from": "Alexandria"}, {"formula": "Sr6Pd", "space_group": "Pnma", "share_of_atoms": 0.163, "formation_energy_eV_per_atom": -0.217, "structure_is_from": "Alexandria"}, {"formula": "Sr28In11", "space_group": "Imm2", "share_of_atoms": 0.041, "formation_energy_eV_per_atom": -0.388, "structure_is_from": "the Materials Project"}], "energy_above_that_mixture_meV_per_atom": 39}, "structure": {"cell": {"a": 10.289, "b": 10.702, "c": 11.636}, "sites": [["Sr", "8l", 0, 0.3098, 0.2412], ["Sr", "8m", 0.1808, 0, 0.1612], ["Sr", "8n", 0.2902, 0.324, 0], ["Pd", "4g", 0, 0.1895, 0], ["Pd", "4i", 0, 0, 0.3771], ["In", "2b", 0, 0.5, 0.5], ["In", "2d", 0.5, 0, 0.5]], "relaxed_in": "r²SCAN", "before_relaxation": {"source": "a calculated one from the Alexandria database", "space_group": "Immm", "cell": {"a": 10.359, "b": 10.655, "c": 11.722}, "sites": [["Sr", "8l", 0, 0.3077, 0.2412], ["Sr", "8m", 0.1832, 0, 0.1629], ["Sr", "8n", 0.2901, 0.3224, 0], ["Pd", "4g", 0, 0.1824, 0], ["Pd", "4i", 0, 0, 0.3755], ["In", "2b", 0, 0.5, 0.5], ["In", "2d", 0.5, 0, 0.5]]}}, "run_times": {"relaxation_and_ground_state": ["The learned potential PET-MAD, first guess at the structure, which DFT may not use (18 atoms): 10 s on 4 vCPUs (AMD EPYC).", "r²SCAN single point, 2 runs (18 atoms): 20 s (72 k-points, light settings) and 67 s (16 k-points, spin-polarised) on 4 vCPUs.", "r²SCAN single point, 7 runs (spin-polarised, light settings): from 23 s (18 atoms, 4×4×4 k-mesh) to 3.5 min (36 atoms, 32 k-points) on 16 vCPUs (AMD EPYC), summing to 8.0 min.", "r²SCAN relaxation, 4 runs (18 atoms): from 23 s (72 k-points, 6 steps) to 91 s (72 k-points, spin-polarised, 6 steps) on 16 vCPUs (AMD EPYC), summing to 3.6 min.", "r²SCAN single point with band energies (18 atoms, 192 k-points, bands at 92 k-points, spin-polarised): 1.9 min on 16 vCPUs (AMD EPYC).", "Together these used 3.7 vCPU-hours."]}}